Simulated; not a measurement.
{"formula": "Ho2ZnS4", "space_group": "Pnma", "property": "lattice thermal conductivity", "of": {"temperature_K": 300}, "method": {"name": "the phonons' Boltzmann equation with three-phonon, four-phonon and isotope scattering, and wave-like tunnelling between branches, on forces from r²SCAN", "program": "Our DFT code, phono3py 4.13 and FourPhonon 1.3, with our own scripts for the force constants", "known_error": "In our test of r²SCAN near 300 K on 44 crystals that are bonded in three dimensions, it lay typically 13% above single crystals' measured values and 50% above polycrystals', and one in ten was off by a factor of 2."}, "notes": ["The crystal is taken as perfectly ordered, and any mixing of its elements on one kind of site, as in a solid solution, would usually lower the conductivity, and greatly if their masses differ widely.", "The conductivity is a mean over directions, for the perfect lattice as it is at 0 K, whether or not that survives to this temperature.", "The force constants were fitted to the forces in 50 randomly displaced supercells, with Born charges found by perturbation theory in our DFT code with r²SCAN.", "The strongest bonds set the cubic forces' share, which says little of a loosely held atom.", "The carriers' medians are weighted by the heat that each mode carries, and that of the free path needn't be the product of the other two. These medians follow whichever modes still carry the heat, so more scattering can raise them.", "Branches are counted from the lowest at each wavevector.", "The phonons' mesh has 189 wavevectors, and a listed mode's share of the heat is that of all its equivalent wavevectors together. The modes nearest Γ also stand for the longer waves that the mesh misses, so their shares, and those of the lowest frequencies, depend on the mesh.", "Tunnelling between branches is in the conductivity, and is left out of the shares of the heat and of the medians.", "The 4f levels of Ho, which scatter phonons and hold heat in a real crystal, are left out.", "An element's sites are numbered in the order in which the structure lists them.", "Wavevectors q are in the reciprocal axes of the conventional cell.", "Our tests of these vibrations against measurement had no crystal with a partly filled 4f shell in the core.", "The remaining notes are on the crystal's structure and ground state.", "Ho is calculated as trivalent, with its 4f electrons held in the core, so their moment and levels are left out. Its PAW file is pslibrary's, regenerated with an added f projector that was set by agreement with VASP.", "The gap in r²SCAN is usually too narrow, but the 4f levels that are left out, above all Pr's and Tb's, can really lie inside a wide gap, and make the real one narrower still."], "caution": "The crystal's structure or ground state is in some doubt; see the notes after the results.", "values": {"conductivity_W_per_m_K": 4.1, "conductivity_by_axis_W_per_m_K": {"a": 3.2, "b": 4.7, "c": 4.4}, "isotopically_pure_conductivity_W_per_m_K": 4.1, "conductivity_in_100_nm_grains_W_per_m_K": 2.0, "conductivity_by_axis_within_one_100_nm_grain_W_per_m_K": {"a": 1.6, "b": 2.4, "c": 2.0}, "frequency_below_which_heat_is_carried_in_100_nm_grains_cm-1": {"50%": 43, "90%": 102}, "percent_of_heat_by_the_lowest_three_branches_in_100_nm_grains": 54, "lattice_thermal_diffusivity_mm2_per_s": 2.5, "isochoric_heat_capacity_MJ_per_m3_K": 1.62, "heat_carriers": {"median_free_path_nm": 120, "median_speed_km_per_s": 2.1, "median_lifetime_ps": 52, "percent_of_heat_capacity_that_carries_half_the_heat": 0.42}, "frequency_below_which_heat_is_carried_cm-1": {"50%": 31, "90%": 73}, "percent_of_heat_by_frequency_cm-1": {"0 to 20": 14, "20 to 30": 33, "30 to 40": 18, "40 to 50": 15, "50 to 60": 5, "60 to 70": 4, "70 to 80": 2, "80 to 90": 2, "90 to 100": 2, "over 100": 5}, "percent_of_heat_by_branch": {"1": 25, "2": 31, "3": 16, "4": 4, "5": 6, "6": 1, "7 to 84": 17}, "modes_that_carry_the_most_heat": [{"branch": 3, "at": "q = (0, 1/7, 0)", "equivalent_wavevectors": 2, "frequency_cm-1": 28, "speed_km_per_s": 4.5, "lifetime_ps": 90, "percent_of_heat": 4.9}, {"branch": 2, "at": "q = (0, 1/7, 1/9)", "equivalent_wavevectors": 4, "frequency_cm-1": 21, "speed_km_per_s": 2.4, "lifetime_ps": 180, "percent_of_heat": 4.9}, {"branch": 3, "at": "q = (0, 0, 1/9)", "equivalent_wavevectors": 2, "frequency_cm-1": 29, "speed_km_per_s": 4.8, "lifetime_ps": 81, "percent_of_heat": 4.8}, {"branch": 2, "at": "q = (1/3, 1/7, 1/9)", "equivalent_wavevectors": 8, "frequency_cm-1": 28, "speed_km_per_s": 2.1, "lifetime_ps": 80, "percent_of_heat": 3.6}, {"branch": 2, "at": "q = (0, 0, 1/9)", "equivalent_wavevectors": 2, "frequency_cm-1": 14, "speed_km_per_s": 2.4, "lifetime_ps": 220, "percent_of_heat": 3.1}, {"branch": 3, "at": "q = (0, 1/7, 1/9)", "equivalent_wavevectors": 4, "frequency_cm-1": 39, "speed_km_per_s": 4.3, "lifetime_ps": 35, "percent_of_heat": 3.1}, {"branch": 5, "at": "q = (1/3, 1/7, 0)", "equivalent_wavevectors": 4, "frequency_cm-1": 46, "speed_km_per_s": 3.8, "lifetime_ps": 33, "percent_of_heat": 2.9}, {"branch": 2, "at": "q = (1/3, 0, 1/9)", "equivalent_wavevectors": 4, "frequency_cm-1": 24, "speed_km_per_s": 2.1, "lifetime_ps": 100, "percent_of_heat": 2.8}], "heat_capacity_weighted_anharmonic_linewidth_percent_of_frequency": 2.1, "cubic_forces_at_classical_thermal_displacements_percent_of_harmonic": 20, "four_phonon_percent_of_heat_carrying_phonons_scattering": 8, "tunnelling_percent_of_conductivity": 4}, "structure": {"cell": {"a": 13.429, "b": 7.833, "c": 6.285}, "sites": [["Ho", "4a", 0, 0, 0], ["Ho", "4c", 0.2339, 0.25, 0.4948], ["Zn", "4c", 0.4082, 0.25, 0.9113], ["S", "4c", 0.0696, 0.25, 0.7427], ["S", "4c", 0.4098, 0.25, 0.2741], ["S", "8d", 0.1681, 0.5143, 0.2448]], "relaxed_in": "r²SCAN", "starting_structure": "a calculated one from the Materials Project"}, "ground_state": {"method": "r²SCAN", "program": "our DFT code", "energy_above_hull_meV_per_atom": 16, "magnetic_order_without_4f_moments": "none"}, "notes_on_the_results": {"notes": ["The conductivity would be 9% higher without four-phonon scattering, and unchanged in the relaxation-time approximation.", "Our own correction for the longest sound waves, which phono3py's mesh samples poorly, gives 18% of the conductivity.", "The grains' walls are taken to scatter every phonon. The conductivity in grains includes 0.18 W/(m K) of tunnelling, which was calculated again with the walls' scattering added to the modes' widths. The values by axis within one grain include tunnelling.", "Tunnelling isn't calculated again for the mean values without four-phonon scattering and with one isotope of each element, but is held at 0.18 W/(m K).", "By the fitted force constants, the lowest optical mode at Γ is 39 cm⁻¹, with 79% of its kinetic energy on Ho (72% on Ho1) and 18% on S (11% on S1); and the lowest mode of the waves that double the cell, at q = (1/2, 0, 0), is 27 cm⁻¹, moving the atoms mostly along b, with 66% of its kinetic energy on Ho (35% on Ho1 and 31% on Ho2), 22% on S (10% on S3) and 11% on Zn. Under 40 cm⁻¹ the fit can be off by tens of cm⁻¹, and can hide a weak instability. A mode can be low because its atoms are heavy, so these shares needn't show which atom is held most loosely.", "A separate calculation of its harmonic spectrum, by frozen waves, found no imaginary mode at its own wavevectors.", "The remaining notes are on the crystal's structure and ground state.", "Learned potentials relaxed some other structures of this formula and put them higher, and DFT didn't calculate them, so one may still be lower."]}, "run_times": {"this_property": ["Drawing of randomly displaced supercells: 2 s on 4 vCPUs (AMD EPYC).", "Our DFT code, r²SCAN single point, 54 runs: from 14 s (112 atoms, 2 k-points) to 78 s (140 atoms, 2×2×2 k-mesh) on 16 vCPUs (AMD EPYC), summing to 30 min.", "Our DFT code, r²SCAN DFPT permittivity and Born charges with their ground state (28 atoms, 24 k-points, 192-point k-mesh for the field's response in a reduced basis): 6.0 min on 16 vCPUs (AMD EPYC).", "phono3py and FourPhonon, phonon Boltzmann transport with three-phonon scattering and randomly sampled four-phonon processes, after a fit of force constants to given forces (28 atoms, 189 three-phonon q-points): 6.0 min on 16 vCPUs (AMD EPYC).", "Together these used 11 vCPU-hours."]}}